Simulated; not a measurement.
{"series": "Exchange of X in MoX6 with NH3, in the gas", "what_changes": "the ligand X", "about": "These values are gathered from the members' own records, and the series may have further members that aren't given here. A pair of members is compared in the methods that have both. The methods disagree on it if two put it in opposite orders, each by more than any stated margin, and it's otherwise too close to tell if one is within that margin. Signs are counted likewise. A percentage is null where the mean size is within the margin. Agreement between methods doesn't show that they're right.", "quantities": [{"quantity": "the reaction's enthalpy at 298 K, in kJ/mol", "methods_and_checks": ["Single points, in Gaussian bases, on PBE0-D3(BJ) structures, with shared vibrational and spin–orbit terms. CCSD(T) is in a triple-zeta basis, with MP2's correction to quadruple zeta. A member may never have been made. The check that follows covers only the members that are marked as within it. On 30 measured exchange enthalpies (nearly all the mean, per ligand, of replacing all of a centre's halides, methyls or hydrides with HF or water), ωB97M-V is off by a mean of 5 kJ/mol (11%), and passes the marks that were set beforehand."], "members": [{"member": "MoH6 (X = H)", "ωB97M-V": -87.0, "PBE0-D3(BJ)": -85.2, "r²SCAN-D4": -93.0, "ωB97M(2)": -95.4, "CCSD(T)": -91.8}, {"member": "MoMe6 (X = Me)", "ωB97M-V": -80.0, "PBE0-D3(BJ)": -77.0, "r²SCAN-D4": -80.9, "ωB97M(2)": -81.8, "CCSD(T)": -79.7}, {"member": "MoEt6 (X = Et)", "ωB97M-V": -99.5, "PBE0-D3(BJ)": -93.1, "r²SCAN-D4": -90.4, "ωB97M(2)": -108.7, "CCSD(T)": -99.2}, {"member": "MoF6 (X = F)", "ωB97M-V": 30.5, "PBE0-D3(BJ)": 25.1, "r²SCAN-D4": 39.5, "ωB97M(2)": 29.1, "CCSD(T)": 9.5}, {"member": "MoCl6 (X = Cl)", "ωB97M-V": -17.6, "PBE0-D3(BJ)": 0.0, "r²SCAN-D4": 9.9, "ωB97M(2)": -13.0, "CCSD(T)": -25.1}, {"member": "Mo(NMe2)6 (X = NMe2, dimethylamido)", "ωB97M-V": 16.2, "PBE0-D3(BJ)": 16.5, "r²SCAN-D4": 18.5, "ωB97M(2)": 27.4}, {"member": "Mo(NEtMe)6 (X = NEtMe, ethylmethylamido)", "ωB97M-V": 1.0, "PBE0-D3(BJ)": -1.3, "r²SCAN-D4": 1.1, "ωB97M(2)": 10.4}, {"member": "Mo(NEt2)6 (X = NEt2, diethylamido)", "note": "By the learned potential, Mo(NEt2)6 has a rearranged form, with 1 C–H bond broken and 1 N–H bond formed and 2 Mo–N bonds broken, that is about 24 kJ/mol lower. The values are for the intact form.", "ωB97M-V": -20.1, "PBE0-D3(BJ)": -16.1, "r²SCAN-D4": -18.8, "ωB97M(2)": -8.0}, {"member": "Mo(OMe)6 (X = OMe, methoxo)", "ωB97M-V": 47.6, "PBE0-D3(BJ)": 43.5, "r²SCAN-D4": 52.5, "ωB97M(2)": 49.6, "CCSD(T)": 44.8}, {"member": "Mo(OEt)6 (X = OEt, ethoxo)", "ωB97M-V": 49.5, "PBE0-D3(BJ)": 44.7, "r²SCAN-D4": 53.1, "ωB97M(2)": 51.6}, {"member": "Mo(OiPr)6 (X = OiPr, isopropoxo)", "ωB97M-V": 57.6, "PBE0-D3(BJ)": 52.3, "r²SCAN-D4": 58.4, "ωB97M(2)": 59.7}, {"member": "Mo(OtBu)6 (X = OtBu, tert-butoxo)", "ωB97M-V": 43.0, "PBE0-D3(BJ)": 37.4, "r²SCAN-D4": 41.4, "ωB97M(2)": 41.7}], "agreement": {"margin": 4.0, "all methods": {"on_each_member's_sign": {"agree": 10, "disagree": 1, "too_close_to_tell": 1}, "on_each_pair's_order": {"agree": 60, "disagree": 2, "too_close_to_tell": 4}}, "PBE0-D3(BJ) against ωB97M-V": {"on_each_member's_sign": {"agree": 10, "disagree": 0, "too_close_to_tell": 2}, "on_each_pair's_order": {"agree": 63, "disagree": 0, "too_close_to_tell": 3}, "mean_difference": 0.467, "mean_absolute_difference_as_percent_of_the_mean_size": 11.0, "mean_absolute_difference_in_changes_between_members_as_percent_of_their_mean_size": 11.2}, "r²SCAN-D4 against ωB97M-V": {"on_each_member's_sign": {"agree": 10, "disagree": 1, "too_close_to_tell": 1}, "on_each_pair's_order": {"agree": 61, "disagree": 1, "too_close_to_tell": 4}, "mean_difference": 4.17, "mean_absolute_difference_as_percent_of_the_mean_size": 12.2, "mean_absolute_difference_in_changes_between_members_as_percent_of_their_mean_size": 13.1}, "ωB97M(2) against ωB97M-V": {"on_each_member's_sign": {"agree": 11, "disagree": 0, "too_close_to_tell": 1}, "on_each_pair's_order": {"agree": 63, "disagree": 0, "too_close_to_tell": 3}, "mean_difference": 1.78, "mean_absolute_difference_as_percent_of_the_mean_size": 11.9, "mean_absolute_difference_in_changes_between_members_as_percent_of_their_mean_size": 12.2}, "CCSD(T) against ωB97M-V": {"on_each_member's_sign": {"agree": 6, "disagree": 0}, "on_each_pair's_order": {"agree": 15, "disagree": 0}, "mean_difference": -5.92, "mean_absolute_difference_as_percent_of_the_mean_size": 10.1, "mean_absolute_difference_in_changes_between_members_as_percent_of_their_mean_size": 11.5}}}, {"quantity": "the saddle point's enthalpy over the separate reactants at 298 K, in kJ/mol", "methods_and_checks": ["Single points, in Gaussian bases, on PBE0-D3(BJ) structures, with shared vibrational and spin–orbit terms. CCSD(T) is in a triple-zeta basis, with MP2's correction to quadruple zeta. A member may never have been made. The check that follows covers only the members that are marked as within it. A check on 9 measured activation energies (of β-hydride elimination from alkyls of B, Al and Ga, and of the decay of SiH4, Si2H6 and GeH4) missed its marks, as only 5 gave a saddle in PBE0. With ωB97M-V added for such saddles, 9 of the same cases give one, and ωB97M-V is off by a mean of 10 kJ/mol (6.3%), and most on Si2H6, whose saddle lies under its products. Its changes between like molecules are 83% off, and too few are clear for a verdict. Any complex of the two reactants isn't calculated here. Where a Lewis acid meets a base such as NH3 or H2O, the barrier from their complex can be higher by 100 kJ/mol or more."], "members": [{"member": "MoH6 (X = H)", "note": "The saddle lies below the separate reactants, which first bind to each other.", "ωB97M-V": -17.2, "PBE0-D3(BJ)": -29.1, "r²SCAN-D4": -29.8, "ωB97M(2)": -29.8, "CCSD(T)": -25.6}, {"member": "MoMe6 (X = Me)", "ωB97M-V": 74.6, "PBE0-D3(BJ)": 75.2, "r²SCAN-D4": 67.4, "ωB97M(2)": 73.5, "CCSD(T)": 76.6}, {"member": "MoEt6 (X = Et)", "ωB97M-V": 95.4, "PBE0-D3(BJ)": 88.5, "r²SCAN-D4": 87.0, "ωB97M(2)": 95.0, "CCSD(T)": 97.7}, {"member": "MoF6 (X = F)", "ωB97M-V": 69.4, "PBE0-D3(BJ)": 66.0, "r²SCAN-D4": 64.7, "ωB97M(2)": 76.9, "CCSD(T)": 65.7}, {"member": "MoCl6 (X = Cl)", "ωB97M-V": 49.8, "PBE0-D3(BJ)": 47.6, "r²SCAN-D4": 48.2, "ωB97M(2)": 56.7, "CCSD(T)": 53.0}, {"member": "Mo(NMe2)6 (X = NMe2, dimethylamido)", "ωB97M-V": 253.5, "PBE0-D3(BJ)": 257.8, "r²SCAN-D4": 245.5, "ωB97M(2)": 263.0}, {"member": "Mo(NEtMe)6 (X = NEtMe, ethylmethylamido)", "ωB97M-V": 256.7, "PBE0-D3(BJ)": 255.5, "r²SCAN-D4": 246.8, "ωB97M(2)": 261.4}, {"member": "Mo(NEt2)6 (X = NEt2, diethylamido)", "note": "By the learned potential, Mo(NEt2)6 has a rearranged form, with 1 C–H bond broken and 1 N–H bond formed and 2 Mo–N bonds broken, that is about 24 kJ/mol lower. The values are for the intact form.", "ωB97M-V": 293.1, "PBE0-D3(BJ)": 292.3, "r²SCAN-D4": 278.7, "ωB97M(2)": 296.3}, {"member": "Mo(OMe)6 (X = OMe, methoxo)", "ωB97M-V": 80.2, "PBE0-D3(BJ)": 78.7, "r²SCAN-D4": 74.3, "ωB97M(2)": 79.9, "CCSD(T)": 76.8}, {"member": "Mo(OEt)6 (X = OEt, ethoxo)", "ωB97M-V": 94.0, "PBE0-D3(BJ)": 92.0, "r²SCAN-D4": 87.9, "ωB97M(2)": 94.0}, {"member": "Mo(OiPr)6 (X = OiPr, isopropoxo)", "ωB97M-V": 90.9, "PBE0-D3(BJ)": 92.0, "r²SCAN-D4": 86.5, "ωB97M(2)": 92.1}, {"member": "Mo(OtBu)6 (X = OtBu, tert-butoxo)", "ωB97M-V": 178.4, "PBE0-D3(BJ)": 188.0, "r²SCAN-D4": 172.3, "ωB97M(2)": 175.7}], "agreement": {"margin": 4.0, "all methods": {"on_each_member's_sign": {"agree": 12, "disagree": 0}, "on_each_pair's_order": {"agree": 59, "disagree": 0, "too_close_to_tell": 7}}, "PBE0-D3(BJ) against ωB97M-V": {"on_each_member's_sign": {"agree": 12, "disagree": 0}, "on_each_pair's_order": {"agree": 61, "disagree": 0, "too_close_to_tell": 5}, "mean_difference": -1.19, "mean_absolute_difference_as_percent_of_the_mean_size": 2.9, "mean_absolute_difference_in_changes_between_members_as_percent_of_their_mean_size": 5.4}, "r²SCAN-D4 against ωB97M-V": {"on_each_member's_sign": {"agree": 12, "disagree": 0}, "on_each_pair's_order": {"agree": 61, "disagree": 0, "too_close_to_tell": 5}, "mean_difference": -7.44, "mean_absolute_difference_as_percent_of_the_mean_size": 5.7, "mean_absolute_difference_in_changes_between_members_as_percent_of_their_mean_size": 3.8}, "ωB97M(2) against ωB97M-V": {"on_each_member's_sign": {"agree": 12, "disagree": 0}, "on_each_pair's_order": {"agree": 60, "disagree": 0, "too_close_to_tell": 6}, "mean_difference": 1.32, "mean_absolute_difference_as_percent_of_the_mean_size": 3.2, "mean_absolute_difference_in_changes_between_members_as_percent_of_their_mean_size": 6.0}, "CCSD(T) against ωB97M-V": {"on_each_member's_sign": {"agree": 6, "disagree": 0}, "on_each_pair's_order": {"agree": 14, "disagree": 0, "too_close_to_tell": 1}, "mean_difference": -1.33, "mean_absolute_difference_as_percent_of_the_mean_size": 5.9, "mean_absolute_difference_in_changes_between_members_as_percent_of_their_mean_size": 12.3}}}]}